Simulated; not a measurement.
{"formula": "TiNBr", "space_group": "Pmmn", "property": "band gap", "method": {"name": "HSE06, without phonons or spin–orbit coupling, but for the values that name the coupling", "program": "dft", "known_error": "We have no test on such crystals, and in our tests on other compounds of early transition metals HSE06 was usually wider than the measured gap, mostly an edge of absorption, by 0.4 to 1.0 eV."}, "values": {"band_gap_eV": 1.6, "gap_type": "direct", "valence_top_at": "Γ", "conduction_bottom_at": "Γ", "least_direct_gap_eV": 1.6, "band_gap_with_spin_orbit_eV": 1.6}, "structure": {"origin_choice": 2, "cell": {"a": 3.354, "b": 3.913, "c": 8.333}, "sites": [["Ti", "2a", 0.25, 0.25, 0.0903], ["N", "2b", 0.25, 0.75, 0.041], ["Br", "2b", 0.25, 0.75, 0.6718]], "relaxed_in": "r²SCAN+rVV10", "starting_structure": "a measured one from the Crystallography Open Database"}, "ground_state": {"method": "r²SCAN+rVV10", "program": "dft", "energy_above_hull_meV_per_atom": 0, "band_gap_eV": 0.89, "magnetic_order": "none"}, "notes_on_the_results": {"notes": ["Spin–orbit coupling doesn't change the gap in r²SCAN on this structure, and so is taken not to change HSE06's."]}, "run_times": {"this_property": ["HSE06 single point (6 atoms, 128 k-points): 9 s on 16 vCPUs (AMD EPYC).", "r²SCAN single point, 2 runs (6 atoms): 5 s (336 k-points) and 7 s (80 k-points) on 4 vCPUs.", "r²SCAN single point with band energies, 2 runs (6 atoms, 210 k-points): 4 s (bands at 12 k-points) and 13 s (bands at 219 k-points) on 4 vCPUs.", "r²SCAN+SOC single point with band energies (6 atoms, 144 k-points, with a search for the band edges over many further k-points): 5 s on 16 vCPUs (AMD EPYC).", "Together these used 5.7 vCPU-minutes.", "Of these, the runs added for a study of the band edges with spin–orbit coupling (methods run: r²SCAN, r²SCAN+SOC) used 3.3 vCPU-minutes.", "A calculation may also rest on runs that weren't added for it."]}}